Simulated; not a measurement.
{"formula": "Sr4CaO5", "space_group": "I4/m", "property": "point defect", "of": {"defect": "interstitial Sr"}, "method": {"name": "HSE06 supercell at one k-point, with the atoms held where r²SCAN left them after a search in PBEsol, and corrected for its size", "program": "VASP 6.6.1, with our DFT code for the band gap and the permittivities, and pydefect 0.10.1 for the correction", "known_error": "This sort of defect wasn't checked systematically, but donors' levels deeper than 0.1 eV were 0.3 eV from measured ones on average, and anion vacancies' 0.5 eV."}, "notes": ["Charges from +2 to 0 were calculated, in a supercell of 50 atoms whose images lie 9.5 Å apart. There, at one mean-value k-point, away from Γ, VASP relaxed seven defect structures with PBEsol, and then, with r²SCAN, the best at each charge that the defect held. A relaxation stops, often at its first step in the second functional, once it is predicted to gain under 4 meV more in the first or 8 meV in the second, and that gain is counted. One that runs out of steps may have up to 50 meV left. The size correction (after Kumagai and Oba) uses a static permittivity of 18 to 23 by axis.", "Only its likeliest places were calculated, so a lower one may have been missed. Only the nearest neighbours are listed, so longer bonds may be left out.", "The remaining notes are on the crystal's structure and ground state.", "The gap in r²SCAN is typically 20 to 30% too narrow, by our tests."], "caution": "Some of these results are doubtful; see the notes after them.", "values": {"host_band_gap_eV": 4.89, "stable_charges": null, "transition_levels": [{"charges": "+2/0", "above_valence_band_eV": null, "below_conduction_band_eV": null}]}, "structure": {"cell": {"a": 8.044, "c": 5.101}, "sites": [["Sr", "8h", 0.2021, 0.3995, 0], ["Ca", "2a", 0, 0, 0], ["O", "2b", 0, 0, 0.5], ["O", "8h", 0.0952, 0.7102, 0]], "relaxed_in": "r²SCAN", "starting_structure": "a calculated one from the Alexandria database"}, "ground_state": {"method": "r²SCAN", "program": "our DFT code", "energy_above_hull_meV_per_atom": 20, "magnetic_order": "none"}, "notes_on_the_results": {"notes": ["VASP then ran HSE06 on two of the defect's structures and on the perfect cell, with the atoms held. Those are the states that were stable in r²SCAN or might become so, and the hybrid hasn't tested any other charge. The valence-band top is the perfect cell's highest level, moved by r²SCAN's step from its k-point to the true top, and the gap of 4.9 eV is HSE06's by our DFT code.", "A carrier is widely spread in the hybrid. In so small a cell its exchange with itself and the size correction then make its level too deep, so that isn't settled.", "As the Fermi level rises through the gap, the defect's charge seems to go from +2 to 0. (+2/0) isn't settled, and came out 4.53 eV above the valence-band top and 0.35 eV below the conduction-band bottom. It takes more than one electron at once (negative U), and there the charge +1 lies 0.27 eV higher by a hydrogen-like estimate. No negative state was found to be stable in the gap.", "Counting from the valence-band top, the study from r²SCAN's energies, in the same gap, has (+2/0) at 4.71 eV.", "At a charge of +2, it has 4 O at 2.25 to 2.32 Å, 1 Ca at 2.70 Å and 1 Sr at 2.74 Å. At a charge of 0, it has 4 O at 2.27 to 2.35 Å, 1 Ca at 2.67 Å and 3 Sr at 2.73 Å.", "At a charge of 0 a carrier has a wide orbital, which in so small a cell gains up to 0.16 eV too much by exchange with itself, so it may be bound that much less.", "No run was made at a negative charge, since the search stops where PBEsol shows no level of the defect's own for more electrons, so such a state isn't ruled out.", "In r²SCAN another spin lay about as low at a charge of 0. The hybrid wasn't run with that spin, so such a charge may be more stable than it seems here.", "HSE06 often makes so wide a gap too narrow, by a few tenths of an eV or, in the widest, by over 2 eV, so levels may lie further from one edge or both than is given, and one just inside the true gap may be missed."]}, "run_times": {"this_property": ["Our DFT code, r²SCAN single point (10 atoms, 48 k-points): 6 s on 4 vCPUs (AMD EPYC).", "Our DFT code, HSE06 single point with band energies (10 atoms, 45 k-points, bands at 2 k-points): 27 s on 16 vCPUs (AMD EPYC).", "Our DFT code, r²SCAN single point with band energies (10 atoms, 6×6×6 k-mesh, bands at 4 k-points): 10 s on 4 vCPUs (AMD EPYC).", "Our DFT code, r²SCAN DFPT Γ-point phonons, permittivity and Born charges with their ground state (10 atoms, 48 k-points, further k-points of its own for the field's response): 15 s on 16 vCPUs (AMD EPYC).", "pydefect, finite-size charge corrections, 6 runs: 2 to 3 s each on 4 vCPUs (AMD EPYC), summing to 16 s.", "Its runs, timed or not, include those on the perfect crystal, and the semilocal search for the defect's structures."]}}